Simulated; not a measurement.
{"material": "amorphous SiO₂/largely crystalline HfO₂ with an oxide layer of 50% Al and 50% Sc", "family": "dipole layers between amorphous silica and largely crystalline hafnia", "design": {"dopant": "Sc", "codopant": "Al", "share": 50}, "added_cations_1e14_per_cm2": {"Al": 3.63, "Sc": 3.63}, "method": "Learned potentials made this structure. NEP89 quenched the two films, and PET-MAD relaxed them, and then, with every mass set to 25 u, melted the middle of the stack at 5000 K, held it at 3200 K for 4.5 ps, cooled it to 1400 K in 9 ps and then to 100 K, and relaxed it. r²SCAN at 500 eV (PAW, Γ point, dipole correction) then relaxed it for up to 12 steps, towards 0.12 eV/Å. Atoms tagged 0 stayed where the potentials put them, and those tagged 2 moved as one body. The undoped stacks' and crystalline oxides' values were calculated beforehand in the DFT code, with the same PAW files. A threshold shift is the vacuum step of a blank, which is the same stack with a layer of HfO₂, less this stack's.", "check_against_measurements": "This method missed its check: for six elements, differences between mean shifts were 0.32 V off, where 0.25 was allowed and predicting no change gives 0.44. That supports a large change's direction, and not its size. The other quantities are unchecked. Measured with Al alone, in other stacks: +40 mV for each 10¹⁴/cm² (Suarez-Segovia et al., IEEE Electron Device Letters), and +0.12 V for 0.56 nm of its oxide (Zheng et al., IEEE Transactions on Electron Devices, 2022). Measured with Sc alone, in other stacks: −0.05 V for a whole film of its oxide, with fixed charge taken out (Adachi et al., ECS Transactions 11(4), 157, 2007).", "limits": "There is no silicon channel, gate metal or fixed charge, and the layer was put at the interface by hand. The potentials have no explicit long-range electrostatics. PET-MAD's energies favour large dipoles more than r²SCAN's do, so it probably exaggerates differences between layers. The slab's free faces can set its gap. The melt's height is fixed by an assumed volume for each oxide, which the added thickness mostly repeats.", "note": "This is one small glass. Its step scatters from glass to glass by 0.6 to 1.2 V, depending on the layer, so only the mean of many is a prediction. A state's shares are as the DFT code divides it among the atoms, and another division would give other shares.", "zero_of_the_shifts": "The blank only adds HfO₂ to HfO₂, which should shift nothing, yet its vacuum step lies 0.26 ± 0.05 V from that of the stack with no layer, for an unknown cause. So the zero of these shifts is unsure by about that much, and those from the blank were mostly more negative than the measured ones. This layer's mean shift is negative from the blank and positive from the stack with no layer, so the calculation doesn't show which way it moves a threshold.", "threshold_shift_of_all_cells_V": {"mean": -0.108, "standard_error": 0.071, "cells": 127, "mean_from_the_stack_with_no_layer": 0.156}, "r2SCAN": {"vacuum_step_hafnia_less_silica_eV": -1.342, "slab_gap_eV": 3.465, "highest_filled_state_shares": {"Si": 0.01, "O": 0.95, "Hf": 0.01, "Sc": 0.0, "Al": 0.03}, "lowest_empty_state_shares": {"Si": 0.0, "O": 0.46, "Hf": 0.48, "Sc": 0.06, "Al": 0.0}, "threshold_shift_V": 0.381, "largest_force_left_eV_per_angstrom": 0.089, "dopants": {"Al": {"effective_coordination_number": 4.17, "oxygen_bond_angstrom": 1.776, "share_of_its_oxygens_on_Si": 0.31, "share_of_its_oxygens_on_Hf": 0.54}, "Sc": {"effective_coordination_number": 5.01, "oxygen_bond_angstrom": 2.099, "share_of_its_oxygens_on_Si": 0.39, "share_of_its_oxygens_on_Hf": 0.61}}, "Si_O_Si_bridges": 43, "oxygens_on_one_Si": 10, "O_O_bonds": 0}, "structure_from_the_learned_potentials": {"cell_angstrom": [10.5, 10.5, 28.0], "elements": "Si O Si O O Si Si O Si O O O O Si O Si O O O O Si O Si O O Si Si Si O O O O Si O O Si O O O Si O O O Si O Si O O O O O O O Si Si O O O O O O O Si Si Si O Si O O Si O O Hf Hf Hf Hf Hf O O O Hf Hf O Hf Hf O O O O O O Hf O O O O O O Hf Hf O Hf O O O O O O Hf O O O Hf O Hf O Hf Hf O O O O O Hf O Hf O O O O O Hf Hf O Hf Hf O O O O O O O O O O O Sc O O O O O Al O Sc O Al O Sc O Al Sc Al", "tags": "11110010100100000000010111100001010100101010001010110011000111111111001122212222211122112112121211111212111212122212112122121212122112212111212211111111111111111111", "positions_angstrom": [[6.854, 4.765, 8.827], [7.379, 3.952, 12.547], [0.72, 3.385, 12.211], [4.68, 1.921, 13.062], [0.617, 8.298, 5.526], [5.634, 7.336, 8.206], [10.379, 10.334, 13.498], [6.863, 6.361, 8.656], [8.747, 10.064, 11.074], [8.092, 10.269, 7.602], [0.619, 5.64, 5.662], [4.85, 7.409, 9.653], [3.835, 1.949, 5.036], [0.667, 4.243, 6.492], [4.625, 6.351, 7.38], [8.202, 0.136, 6.008], [4.425, 3.103, 7.277], [7.179, 9.641, 5.196], [0.771, 4.534, 8.09], [8.822, 2.155, 8.236], [4.677, 1.736, 8.116], [5.322, 4.629, 9.434], [8.435, 2.931, 6.87], [1.717, 8.789, 10.142], [2.06, 7.63, 14.883], [4.33, 5.794, 10.069], [2.729, 1.419, 10.606], [1.352, 7.004, 6.122], [7.817, 1.752, 5.885], [5.42, 7.312, 5.034], [9.778, 3.491, 6.17], [9.898, 9.748, 9.959], [3.579, 0.453, 5.679], [3.523, 10.485, 14.516], [2.006, 3.444, 6.059], [1.693, 8.557, 11.766], [9.753, 10.49, 5.527], [1.272, 7.04, 7.755], [1.235, 9.8, 12.72], [5.799, 8.831, 5.6], [3.052, 7.888, 12.253], [2.869, 7.014, 5.573], [3.386, 0.298, 11.622], [7.788, 0.97, 8.651], [6.238, 1.427, 8.44], [0.658, 9.84, 6.024], [7.888, 4.324, 9.962], [2.009, 0.063, 5.469], [0.308, 6.16, 9.971], [0.725, 9.852, 7.633], [7.801, 0.566, 10.214], [0.355, 9.377, 16.967], [3.978, 0.544, 7.257], [3.627, 3.347, 5.881], [0.198, 6.061, 11.55], [1.567, 0.79, 9.657], [5.976, 8.555, 7.194], [4.214, 4.76, 5.282], [7.401, 4.099, 7.392], [8.059, 8.753, 11.681], [7.264, 0.946, 19.306], [3.884, 1.892, 9.551], [8.485, 4.265, 11.461], [1.377, 5.834, 8.835], [4.252, 0.388, 13.042], [4.429, 5.909, 11.649], [0.851, 9.9, 9.276], [9.135, 5.772, 11.919], [4.566, 9.791, 5.118], [4.319, 6.324, 5.778], [9.877, 3.43, 11.252], [2.837, 5.585, 9.463], [6.886, 4.448, 21.434], [9.473, 2.695, 22.532], [4.223, 9.698, 22.525], [1.149, 2.654, 18.046], [9.475, 9.695, 22.53], [8.326, 0.949, 22.958], [5.477, 6.196, 20.949], [2.755, 6.197, 21.145], [1.639, 4.448, 21.436], [6.229, 6.513, 18.256], [7.863, 6.356, 17.19], [8.066, 2.797, 18.704], [9.472, 6.194, 22.532], [5.517, 4.451, 22.909], [9.214, 6.39, 14.874], [8.148, 2.99, 16.737], [0.266, 7.95, 22.898], [7.092, 4.559, 15.246], [4.692, 7.453, 14.229], [1.639, 7.948, 21.429], [5.844, 0.08, 16.482], [8.325, 4.448, 22.96], [1.539, 0.587, 19.157], [0.266, 4.444, 22.906], [6.774, 6.641, 12.949], [5.554, 8.076, 17.148], [0.395, 5.951, 18.878], [5.594, 8.923, 15.238], [3.073, 9.695, 16.886], [6.888, 7.943, 21.43], [9.88, 9.03, 14.383], [2.752, 2.7, 21.149], [9.824, 1.57, 18.423], [4.746, 4.777, 13.919], [4.927, 2.533, 15.603], [0.228, 2.69, 20.95], [9.061, 4.923, 16.287], [8.007, 6.194, 21.138], [9.5, 4.444, 18.545], [5.473, 2.706, 20.949], [6.889, 0.948, 21.431], [2.752, 9.699, 21.137], [9.184, 8.076, 16.199], [5.515, 0.95, 22.897], [6.337, 9.833, 18.372], [10.127, 10.122, 18.674], [8.326, 7.941, 22.958], [1.23, 5.003, 12.229], [8.002, 2.7, 21.144], [3.076, 7.952, 22.956], [6.714, 8.061, 19.391], [4.223, 2.7, 22.535], [1.459, 7.91, 19.29], [1.637, 0.948, 21.431], [4.629, 5.322, 18.139], [3.076, 0.946, 22.956], [2.487, 3.48, 14.457], [0.225, 9.699, 20.945], [5.517, 7.948, 22.902], [4.769, 3.626, 19.042], [3.999, 1.147, 16.873], [3.075, 4.451, 22.966], [4.224, 6.198, 22.534], [1.815, 9.478, 15.357], [5.475, 9.694, 20.942], [3.293, 2.568, 18.277], [1.981, 1.648, 16.462], [6.844, 4.42, 19.346], [0.232, 6.193, 20.952], [0.326, 3.583, 16.399], [0.266, 0.943, 22.904], [7.999, 9.695, 21.148], [8.451, 9.317, 17.808], [5.42, 9.724, 13.067], [0.122, 2.987, 13.621], [3.16, 6.304, 13.738], [9.369, 0.381, 12.374], [4.488, 0.14, 18.684], [7.474, 8.461, 15.043], [10.375, 6.591, 17.114], [5.952, 2.65, 17.826], [4.126, 3.172, 14.137], [0.58, 0.727, 14.644], [2.788, 9.522, 18.84], [1.636, 4.45, 19.178], [6.467, 3.165, 16.145], [0.433, 7.532, 12.158], [5.249, 7.775, 12.22], [1.946, 2.566, 11.486], [1.114, 2.558, 15.034], [8.516, 7.51, 13.232], [6.46, 5.02, 13.618]]}, "structure_after_r2SCAN": {"cell_angstrom": [10.5, 10.5, 28.0], "elements": "Si O Si O O Si Si O Si O O O O Si O Si O O O O Si O Si O O Si Si Si O O O O Si O O Si O O O Si O O O Si O Si O O O O O O O Si Si O O O O O O O Si Si Si O Si O O Si O O Hf Hf Hf Hf Hf O O O Hf Hf O Hf Hf O O O O O O Hf O O O O O O Hf Hf O Hf O O O O O O Hf O O O Hf O Hf O Hf Hf O O O O O Hf O Hf O O O O O Hf Hf O Hf Hf O O O O O O O O O O O Sc O O O O O Al O Sc O Al O Sc O Al Sc Al", "tags": "11110010100100000000010111100001010100101010001010110011000111111111001122212222211122112112121211111212111212122212112122121212122112212111212211111111111111111111", "positions_angstrom": [[6.888, 4.764, 8.823], [7.488, 3.863, 12.478], [0.808, 3.37, 12.189], [4.922, 1.86, 12.748], [0.617, 8.298, 5.526], [5.634, 7.336, 8.206], [10.449, 10.282, 13.377], [6.863, 6.361, 8.656], [8.757, 10.03, 11.015], [8.092, 10.269, 7.602], [0.619, 5.64, 5.662], [4.862, 7.376, 9.662], [3.835, 1.949, 5.036], [0.667, 4.243, 6.492], [4.625, 6.351, 7.38], [8.202, 0.136, 6.008], [4.425, 3.103, 7.277], [7.179, 9.641, 5.196], [0.771, 4.534, 8.09], [8.822, 2.155, 8.236], [4.677, 1.736, 8.116], [5.361, 4.598, 9.426], [8.435, 2.931, 6.87], [1.753, 8.766, 10.046], [2.182, 7.599, 14.623], [4.336, 5.736, 10.031], [2.757, 1.389, 10.561], [1.352, 7.004, 6.122], [7.817, 1.752, 5.885], [5.42, 7.312, 5.034], [9.778, 3.491, 6.17], [9.918, 9.735, 9.921], [3.579, 0.453, 5.679], [3.698, 10.527, 14.294], [2.006, 3.444, 6.059], [1.791, 8.535, 11.664], [9.753, 10.49, 5.527], [1.272, 7.04, 7.755], [1.323, 9.791, 12.602], [5.799, 8.831, 5.6], [3.182, 7.91, 12.09], [2.869, 7.014, 5.573], [3.457, 0.227, 11.49], [7.788, 0.97, 8.651], [6.238, 1.427, 8.44], [0.658, 9.84, 6.024], [7.964, 4.333, 9.919], [2.009, 0.063, 5.469], [0.352, 6.156, 9.951], [0.725, 9.852, 7.633], [7.802, 0.553, 10.202], [0.655, 9.242, 16.763], [3.978, 0.544, 7.257], [3.627, 3.347, 5.881], [0.29, 6.035, 11.524], [1.577, 0.784, 9.63], [5.976, 8.555, 7.194], [4.214, 4.76, 5.282], [7.401, 4.099, 7.392], [8.066, 8.7, 11.557], [7.577, 0.795, 18.975], [3.891, 1.922, 9.53], [8.59, 4.214, 11.4], [1.397, 5.827, 8.809], [4.438, 0.346, 12.823], [4.399, 5.838, 11.608], [0.867, 9.894, 9.249], [9.236, 5.712, 11.864], [4.566, 9.791, 5.118], [4.319, 6.324, 5.778], [9.983, 3.387, 11.197], [2.863, 5.54, 9.401], [7.236, 4.302, 21.086], [9.823, 2.549, 22.184], [4.573, 9.551, 22.177], [1.489, 2.468, 17.821], [9.825, 9.548, 22.182], [8.676, 0.802, 22.61], [5.827, 6.05, 20.601], [3.105, 6.051, 20.797], [1.989, 4.302, 21.088], [6.552, 6.333, 17.966], [8.227, 6.268, 16.944], [8.382, 2.666, 18.344], [9.822, 6.048, 22.184], [5.867, 4.304, 22.561], [9.45, 6.267, 14.59], [8.45, 2.874, 16.373], [0.617, 7.804, 22.55], [7.248, 4.564, 15.101], [4.832, 7.386, 14.025], [1.99, 7.802, 21.08], [6.131, -0.06, 16.209], [8.675, 4.302, 22.612], [1.836, 0.464, 18.857], [0.616, 4.297, 22.558], [6.855, 6.55, 12.72], [5.819, 7.916, 16.909], [0.716, 5.778, 18.536], [5.812, 8.77, 15.04], [3.407, 9.496, 16.526], [7.238, 7.797, 21.082], [10.008, 8.963, 14.231], [3.102, 2.554, 20.8], [10.108, 1.448, 18.12], [4.859, 4.693, 13.796], [5.209, 2.397, 15.298], [0.578, 2.544, 20.602], [9.377, 4.797, 15.962], [8.357, 6.048, 20.79], [9.774, 4.325, 18.28], [5.824, 2.56, 20.601], [7.24, 0.802, 21.082], [3.102, 9.552, 20.789], [9.458, 7.913, 15.982], [5.866, 0.803, 22.549], [6.595, 9.679, 18.109], [10.364, 10.014, 18.409], [8.676, 7.794, 22.61], [1.34, 4.981, 12.174], [8.352, 2.553, 20.796], [3.426, 7.805, 22.607], [7.052, 7.894, 19.069], [4.573, 2.553, 22.187], [1.813, 7.726, 18.966], [1.987, 0.801, 21.083], [4.922, 5.175, 17.836], [3.426, 0.8, 22.608], [2.664, 3.165, 14.148], [0.575, 9.553, 20.597], [5.867, 7.802, 22.553], [5.073, 3.482, 18.715], [4.276, 0.988, 16.524], [3.426, 4.305, 22.618], [4.574, 6.052, 22.186], [2.01, 9.439, 15.098], [5.825, 9.547, 20.594], [3.623, 2.426, 17.92], [2.203, 1.417, 16.23], [7.154, 4.303, 19.003], [0.582, 6.047, 20.603], [0.663, 3.471, 16.239], [0.616, 0.797, 22.556], [8.349, 9.549, 20.8], [8.73, 9.189, 17.53], [5.57, 9.651, 12.853], [0.168, 3.06, 13.615], [3.309, 6.253, 13.526], [9.392, 0.33, 12.311], [4.741, -0.018, 18.367], [7.667, 8.254, 14.835], [10.709, 6.419, 16.77], [6.282, 2.512, 17.519], [4.326, 3.045, 13.875], [0.641, 0.693, 14.497], [3.045, 9.352, 18.46], [1.973, 4.296, 18.878], [6.733, 3.061, 15.856], [0.55, 7.508, 12.099], [5.362, 7.748, 12.013], [1.997, 2.514, 11.466], [1.283, 2.409, 14.862], [8.585, 7.437, 13.073], [6.56, 4.98, 13.489]]}, "run_times": ["melt and quench of 2 cells with the learned potential PET-MAD, 64 runs (164 atoms): 2,060 to 5,225 s each on 4 vCPUs (AMD EPYC, Intel Xeon).", "r²SCAN relaxation, 128 runs (164 atoms): 98 to 963 s each on 16 vCPUs (AMD EPYC, Intel Xeon).", "HSE06 single point, 4 runs (164 atoms): 377 to 1,376 s each on 16 vCPUs (AMD EPYC, Intel Xeon)."]}